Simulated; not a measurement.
{"formula": "Rh3Pt12Zn", "space_group": "P4/mmm", "property": "plasma frequency and Fermi velocity", "method": {"name": "r²SCAN", "program": "The DFT code and BoltzTraP2 26.3.1", "known_error": "In our tests on 28 metals, its plasma frequencies missed the measured ones by 13% in the median and were mostly too high, most of all in the magnets Fe and FeSn, at 1.7 and 2.6 times the measured."}, "notes": ["The sums over the Fermi surface are at 300 K, without spin–orbit coupling. The plasma frequency is Drude's, unscreened. All electrons are taken to have one mean free path λ, which isn't calculated. Correlations that make electrons heavier are left out.", "These are the figures of the magnetic order that is given, and can change much with that order.", "The remaining notes are on the crystal's structure and ground state.", "The magnetic orders were compared without spin–orbit coupling, which is strong on Rh, and can change which is lowest.", "r²SCAN can give a metal moments that are too large, or that the real one lacks, and can choose the wrong order."], "caution": "Some of these results are doubtful; see the notes after them.", "structure": {"cell": {"a": 3.904, "c": 15.653}, "sites": [["Rh", "1a", 0, 0, 0], ["Rh", "2g", 0, 0, 0.2489], ["Pt", "1c", 0.5, 0.5, 0], ["Pt", "1d", 0.5, 0.5, 0.5], ["Pt", "2h", 0.5, 0.5, 0.2514], ["Pt", "4i", 0, 0.5, 0.1252], ["Pt", "4i", 0, 0.5, 0.3763], ["Zn", "1b", 0, 0, 0.5]], "relaxed_in": "r²SCAN", "starting_structure": "a calculated one from the Alexandria database"}, "values": {"plasma_frequency_eV": 5.16, "rms_fermi_velocity_1e5_m_per_s": 3.52, "resistivity_times_mean_free_path_1e-16_ohm_m2": 7.69, "lowest_plasma_frequency_eV": 3.82, "highest_plasma_frequency_eV": 5.71, "resistivity_times_mean_free_path_along_best_axis_1e-16_ohm_m2": 6.38, "resistivity_times_mean_free_path_along_worst_axis_1e-16_ohm_m2": 13.0, "spin_polarisation_of_current_percent": 2}, "ground_state": {"method": "r²SCAN", "program": "dft", "energy_above_hull_meV_per_atom": 12, "magnetic_order": "ferromagnetic"}, "notes_on_the_results": {"notes": ["The plasma frequency is 5.71 eV in the ab plane and 3.82 along c, with a root mean square of 5.16.", "The resistivity times λ is 6.38 × 10⁻¹⁶ Ω m² in the ab plane and 13.0 along c, with a harmonic mean of 7.69.", "The mean plasma frequency is 3.69 eV for the majority spin and 3.61 eV for the minority spin, which add in squares. In these sums the two spins have 0.60 and 0.63 states per eV and atom, with root-mean-square velocities of 3.59 and 3.44 × 10⁵ m/s. With one relaxation time, the current's spin polarisation is 2%, in favour of the majority spin.", "A check of the slopes at some points suggests that the interpolation makes the plasma frequency about 3% too low."]}, "run_times": {"this_property": ["r²SCAN single point with band energies, 74 runs (16 atoms, 1,152 k-points, spin-polarised): from 48 s (bands at 160 k-points) to 3.7 min (bands at 279 k-points) on 16 vCPUs, summing to 1.9 h.", "BoltzTraP2, band interpolation and Boltzmann transport, 5 runs (16 atoms): from 6 s (38 bands, 44 irreducible k-points) to 31 s (40 bands, 1,467 irreducible k-points) on 4 vCPUs (Intel Xeon), summing to 71 s.", "BoltzTraP2, band interpolation and Boltzmann transport, 2 runs (16 atoms, 40 bands): 2.1 min (3,900 irreducible k-points) and 11 min (10,710 irreducible k-points) on 32 vCPUs (AMD EPYC).", "Together these used 37 vCPU-hours."]}}